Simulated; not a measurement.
{"formula": "MgIn2Te4", "space_group": "P-42m", "property": "electric field gradients and quadrupole couplings", "method": {"name": "r²SCAN+rVV10", "program": "dft", "known_error": "In our tests on 74 crystals, 83 quadrupole couplings of various elements lay typically 10% from the measured ones, and within 25% four times in five, though small ones can be far off."}, "notes": ["The gradients are for atoms at rest. Vzz is the tensor's principal value of largest size. A coupling is the size of eQVzz/h, for the isotope's tabulated quadrupole moment Q (Stone, IAEA, INDC(NDS)-0833, 2021).", "Spin–orbit coupling is left out, which can move the gradients at and beside In and Te. In our tests it moved some heavy elements' by next to nothing, and Bi's in Bi₂Se₃ by over half.", "The remaining notes are on the crystal's structure and ground state.", "The gap in r²SCAN+rVV10 is typically 20 to 30% too narrow, by our tests.", "With spin–orbit coupling a gap in r²SCAN+rVV10 is usually too narrow, so it needn't be nearer the real one than the gap without."], "structure": {"cell": {"a": 6.244, "c": 6.311}, "sites": [["Mg", "1a", 0, 0, 0], ["In", "2f", 0.5, 0, 0.5], ["Te", "4n", 0.2717, 0.2717, 0.2261]], "relaxed_in": "r²SCAN+rVV10", "starting_structure": "a calculated one from the Alexandria database"}, "values": {"sites": {"Mg": {"Vzz_1e21_V_per_m2": 0.2, "asymmetry": 0.0, "isotope": "25Mg", "quadrupole_coupling_size_MHz": 0.975, "highest_NQR_line_MHz": 0.292}, "In": {"Vzz_1e21_V_per_m2": 1.75, "asymmetry": 0.19, "Vzz_axis": "at right angles to c", "isotope": "115In", "quadrupole_coupling_size_MHz": 32.6, "highest_NQR_line_MHz": 5.42}, "Te": {"Vzz_1e21_V_per_m2": -32.6, "asymmetry": 0.54}}}, "ground_state": {"method": "r²SCAN+rVV10", "program": "dft", "energy_above_hull_meV_per_atom": 0, "magnetic_order": "none"}, "notes_on_the_results": {"notes": ["By Löwdin's projections, In's p orbital along the axis of Vzz holds 0.59 electrons, and the two across it 0.58 each on average. These counts move charge from anions to cations, so they compare only between sites with like neighbours, and to about 0.03 electron. In our tests an imbalance of under 0.2 electron followed the gradient poorly."]}, "run_times": {"this_property": ["r²SCAN+rVV10 single point with electric field gradients (7 atoms, 150 k-points): 17 s on 4 vCPUs (AMD EPYC).", "r²SCAN+rVV10 single point (7 atoms, 150 k-points): 23 s on 4 vCPUs (AMD EPYC).", "Together these used 2.7 vCPU-minutes."]}}